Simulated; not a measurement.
{"formula": "HfCoSb", "space_group": "F-43m", "property": "relaxed structure and ground state", "method": {"name": "HSEsol", "program": "dft", "in_general": "The crystal is relaxed with density functional theory in a plane-wave PAW code, using HSEsol, a hybrid of PBEsol with a quarter of exact exchange at short range, with spin. DFT starts from a learned potential's guess (PET-MAD or PET-OMat) where that lies near the starting structure, and from the starting structure too where the guess goes far. A few collinear magnetic orders are tried wherever a moment survives, and the relaxation keeps the starting symmetry unless such an order lowers it. All this is at 0 K, for perfectly ordered crystals, without zero-point energy, spin–orbit coupling, a Hubbard U or long-range dispersion forces. Here r²SCAN relaxes each crystal first and searches its magnetic orders. HSEsol then relaxes it again on a coarser k-mesh, and its energy is corrected to the usual mesh by the change that r²SCAN shows between the two. In HSE06, where we tested it, that leaves an error of about 2 meV per atom in an insulator, and up to 20 in a metal. Where both functionals give a crystal no moments and a gap of over 0.15 eV, and r²SCAN shows that the coarser mesh displaces its structure, that is corrected in the same way.", "caveats": ["The hcp Co that was compared keeps the crystal's symmetry. In our tests in HSE06, a state of its d orbitals with lower symmetry lay up to 0.11 eV per atom below that, though still above fcc Co.", "HSEsol keeps HSE06's screening length, which HSE06's authors chose partly by its agreement with 13 solids' measured band gaps, and this crystal may have been among them."]}, "notes": ["The hcp Co that was compared keeps the crystal's symmetry. In our tests in HSE06, a state of its d orbitals with lower symmetry lay up to 0.11 eV per atom below that, though still above fcc Co."], "values": {"volume_Å3_per_atom": 17.63, "density_g_per_cm3": 11.28, "formation_energy_eV_per_atom": -0.68, "band_gap_eV": 1.53, "least_direct_gap_eV": 2.6, "magnetic_order": "none"}, "structure": {"cell": {"a": 5.959}, "sites": [["Hf", "4a", 0, 0, 0], ["Co", "4c", 0.25, 0.25, 0.25], ["Sb", "4b", 0.5, 0.5, 0.5]], "relaxed_in": "HSEsol", "starting_structure": "a calculated one from the Open Quantum Materials Database", "before_relaxation": {"space_group": "F-43m", "cell": {"a": 6.026}, "sites": [["Hf", "4a", 0, 0, 0], ["Co", "4c", 0.25, 0.25, 0.25], ["Sb", "4b", 0.5, 0.5, 0.5]]}}, "notes_on_the_results": {"notes": ["Relaxed HfCoSb: space group F-43m, 3 atoms in the primitive cell, 17.63 Å³ per atom, 11.28 g/cm³", "Neighbours: Hf has 4 Co at 2.58 Å and 6 Sb at 2.98 Å. Co has 4 Hf at 2.58 Å and 4 Sb at 2.58 Å. Sb has 4 Co at 2.58 Å and 6 Hf at 2.98 Å.", "Formation energy: −0.680 eV per atom, from hcp Hf (space group P6_3/mmc), ferromagnetic fcc Co (space group Fm-3m; HSEsol puts this form 172 meV per atom lower than hcp Co) and rhombohedral Sb (space group R-3m).", "Magnetism: no moments. No lower state with moments came from a search in r²SCAN, or from a start with high spins in HSEsol.", "r²SCAN had relaxed the crystal to 18.26 Å³ per atom.", "Band gap (HSEsol): 1.53 eV, indirect, from Γ to X. The least direct gap is 2.60 eV, at a point near k = (0.29, 0, 0). On this structure r²SCAN's gap is 1.33 eV, from L to X, and its least direct gap is 2.14 eV. Here k is in the reciprocal axes of the conventional cell."]}, "run_times": {"this_calculation": ["The learned potential PET-OMat, first guess at the structure, which DFT may not use (3 atoms): 12 s on 4 vCPUs (AMD EPYC).", "r²SCAN single point, 4 runs (3 atoms): from 3 s (5×5×5 k-mesh) to 5 s (1,024 k-points) on 4 vCPUs (AMD EPYC), summing to 16 s.", "r²SCAN relaxation (3 atoms, 6×6×6 k-mesh, 4 steps): 5 s on 4 vCPUs (AMD EPYC).", "HSEsol single point, 3 runs (3 atoms, 5×5×5 k-mesh): from 13 s to 23 s (spin-polarised) on 16 vCPUs (Intel Xeon), summing to 58 s.", "HSEsol relaxation (3 atoms, 5×5×5 k-mesh, 5 steps): 42 s on 16 vCPUs (Intel Xeon).", "r²SCAN single point with band energies, 2 runs (3 atoms, 6×6×6 k-mesh): 4 s (bands at 45 k-points) and 4 s (bands at 23 k-points) on 4 vCPUs (AMD EPYC).", "HSEsol single point with band energies (3 atoms, 7×7×7 k-mesh, bands at 4 k-points): 21 s on 16 vCPUs (Intel Xeon).", "Together these used 35 vCPU-minutes."]}}